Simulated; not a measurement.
{"material": "AlN with Mg on 8.33% of the cation sites and Zr on 8.33% of the cation sites, as a (0001) film at +2% biaxial strain", "series": ["AlN with 4 Mg on cation sites and 4 X on cation sites, in a cell of 48 formula units, as a film at +2% strain: the element X changes", "AlN with 4 Mg on cation sites and 4 Zr on cation sites, in a cell of 48 formula units, as a film: the strain changes", "AlN with 4 X on cation sites and 4 Zr on cation sites, in a cell of 48 formula units, as a film at +2% strain: the element X changes", "AlN with n Mg on cation sites and n Zr on cation sites, in a cell of 48 formula units, as a film at +2% strain: the number n changes"], "method": "Plane-wave PAW DFT in our DFT code, with static nuclei, in a neutral periodic cell of 48 formula units, Al40Mg4Zr4N48. Structures were searched with the learned potential PET-MAD, which also proposed the steps, and relaxed on r²SCAN+rVV10's forces at the k-point (¼, ¼, ¼). Values in r²SCAN, PBEsol and LDA are each relaxed again in that functional, on its own lattice, and HSE06's are single points on the r²SCAN+rVV10 structures. Energies, gaps and charges are taken on four k-points that include Γ, after a search for lower electronic states, which also tries spin in the main method, and in the others if the gap is narrow. A gap is between the last filled and the first empty level there, a defect's included. The smooth cutoff is centred at 570 eV, or 510 eV in HSE06. The film is a bulk cell with no surfaces, whose plane is held at this strain from the same composition's stress-free wurtzite phase (positive is tensile). Its height is free. The cations are in one fixed quasi-random arrangement. Coordinations are Hoppe's effective ones, with their weighted bond lengths. The dopants' and vacancies' sites aren't searched again in the reversed state, so it can differ in energy. Uniform reversal is a climbing elastic band on which the columns of atoms along c are held in step. The atoms are otherwise free. A barrier is its top over the starting state. That top wasn't tested for a second unstable direction, so a lower way may lie beside it. The polarisation is half the charge that a reversal moves along c, by Berry phases. Those phases, and the images' and the reversed state's energies, are at (¼, ¼, ¼). The steepest slope is the field along c at which the band's own path would run downhill throughout. Nothing is relaxed in a field, so it only estimates the intrinsic coercive field. Real films switch by nuclei and moving walls, at lower fields. The free path holds no atoms, and its barrier depends on the cell's size. It was searched with PET-MAD, on which its way between the saddles rests. The other methods have only the saddle that is highest in the main one.", "known_errors": ["The checks against measurements give mean differences, for r²SCAN+rVV10 unless another method is named. Our marks were set beforehand. A value's is in brackets, and changes between compositions or stresses have to be within 50% of their size, with 80% going the right way.", "The polarisation, against the remanent one of AlScN, AlBN, AlYN, AlGdN, GaScN and ZnMgO films: 7% off on 15 values (mark 10%); the changes are 37% off; 6 of 6 go the right way. This met our marks.", "The steepest slope of a uniform reversal's energy against its polarisation, in stress-free cells, against alloy films' coercive fields: 4.0 times as large on 9 values (mark 50%). This missed our marks. In clamped AlScN it's 6 times. Films switch by nuclei and moving walls.", "That slope's relative changes, against those of coercive fields: the changes are 39% off; 12 of 14 go the right way. This met our marks.", "Barriers have no measured values. Other dopants weren't checked, nor the effects of vacancies.", "VASP's r²SCAN+rVV10 differs by 1% on 6 barriers (of 228 meV per formula unit on average).", "In undoped crystals, on 24 barriers (of 409 meV per formula unit on average), the differences from the RPA are 3% for r²SCAN+rVV10, 4% for r²SCAN, 8% for PBEsol, 4% for LDA and 2% for HSE06.", "The free path is searched twice, the second time harder, and the lower sound one is kept. ", "Our DFT code warns that the Berry phases' mesh is coarse, but 2×2×4 k-points changed 7 polarisations by 0.2% at most.", "Another quasi-random arrangement of the dopants changed 12 uniform barriers by 4% on average, and 19 meV per formula unit at most."], "starting_state": {"r²SCAN+rVV10": {"a_A": 3.238, "c_A": 4.922, "c_over_a": 1.52, "mean_u": 0.3939, "least_and_most_buckling_of_a_column_A": [0.28, 0.59], "volume_per_cation_site_A3": 22.34, "by_element": {"Al": {"coordination": 4.0, "bond_A": 1.913, "bader_charge_e": 2.49}, "Mg": {"coordination": 4.0, "bond_A": 2.079, "bader_charge_e": 1.7}, "Zr": {"coordination": 4.1, "bond_A": 2.075, "bader_charge_e": 2.31}, "N": {"coordination": 3.9, "bond_A": 1.933, "bader_charge_e": -2.41}}, "mean_stress_in_the_plane_GPa": 7.4}, "gap_eV": {"r²SCAN+rVV10": 2.83, "HSE06": 3.63}}, "uniform_reversal": {"by the layered hexagonal structure": {"motion": "Each buckled layer flattens, and buckles the other way.", "barrier_meV_per_formula_unit": {"r²SCAN+rVV10": 194.4, "r²SCAN": 201.9, "PBEsol": 162.9, "LDA": 161.2, "HSE06": 191.2}, "polarisation_uC_per_cm2": {"r²SCAN+rVV10": 112.7, "r²SCAN": 112.9, "PBEsol": 110.7, "LDA": 111.9}, "steepest_slope_as_a_field_there_and_back_MV_per_cm": {"r²SCAN+rVV10": [20.6, 20.4], "r²SCAN": [21.3, 20.9], "PBEsol": [17.7, 17.5], "LDA": [17.8, 17.7]}, "reversed_state's_energy_meV_per_formula_unit": {"r²SCAN+rVV10": 0.6, "r²SCAN": 0.8, "PBEsol": 0.9, "LDA": 0.4}, "r²SCAN+rVV10": {"anions'_mean_travel_against_the_cations_A": 1.036, "effective_charge_of_an_anion_over_that_travel_e": -3.03, "images": {"charge_switched_uC_per_cm2": [0.0, 8.2, 19.2, 34.4, 53.9, 79.4, 112.7, 144.3, 169.7, 190.0, 205.6, 216.9, 225.4], "energy_meV_per_formula_unit": [0.0, 10.9, 40.2, 83.4, 130.4, 173.7, 194.4, 175.5, 133.6, 85.3, 41.5, 11.7, 0.6], "largest_force_left_eV_per_A": 0.03}}, "top": {"r²SCAN+rVV10": {"a_A": 3.238, "c_A": 4.386, "c_over_a": 1.355, "mean_u": 0.4992, "least_and_most_buckling_of_a_column_A": [0.0, 0.03], "volume_per_cation_site_A3": 19.91, "by_element": {"Al": {"coordination": 3.9, "bond_A": 1.885, "bader_charge_e": 2.52}, "Mg": {"coordination": 4.5, "bond_A": 2.032, "bader_charge_e": 1.7}, "Zr": {"coordination": 4.5, "bond_A": 2.051, "bader_charge_e": 2.3}, "N": {"coordination": 3.9, "bond_A": 1.904, "bader_charge_e": -2.44}}, "mean_stress_in_the_plane_GPa": -16.3}, "gap_eV": {"r²SCAN+rVV10": 2.02, "HSE06": 2.76}}}}, "lowest_free_path_found": {"search": "PET-MAD relaxed 10 paths, towards 1 reversed state. The one that was kept, by its r²SCAN+rVV10 top, began as the route by the layered hexagonal structure, taken by single columns. It has 16 high summits in PET-MAD, of which r²SCAN+rVV10 refined 1.", "barrier_meV_per_formula_unit": {"r²SCAN+rVV10": 70.8, "r²SCAN": 68.9, "PBEsol": 68.3, "LDA": 70.0, "HSE06": 69.2}, "r²SCAN+rVV10": {"barrier_eV_per_cell": 3.4, "barrier_over_the_lowest_uniform_one": 0.36, "columns_at_the_top": {"under a fifth of the way": 10, "on their way": 1, "over four fifths of the way": 13}}, "top": {"r²SCAN+rVV10": {"a_A": 3.238, "c_A": 4.932, "c_over_a": 1.523, "mean_u": 0.5107, "least_and_most_buckling_of_a_column_A": [-0.58, 0.59], "volume_per_cation_site_A3": 22.39, "by_element": {"Al": {"coordination": 3.9, "bond_A": 1.903, "bader_charge_e": 2.5}, "Mg": {"coordination": 3.9, "bond_A": 2.08, "bader_charge_e": 1.7}, "Zr": {"coordination": 4.0, "bond_A": 2.074, "bader_charge_e": 2.32}, "N": {"coordination": 3.8, "bond_A": 1.922, "bader_charge_e": -2.42}}, "mean_stress_in_the_plane_GPa": 5.0}, "gap_eV": {"r²SCAN+rVV10": 2.62, "HSE06": 3.37}}}, "changes": {"from": "AlN with Mg on 8.33% of the cation sites and Zr on 8.33% of the cation sites, as a (0001) film at 0% biaxial strain", "the barrier to uniform reversal by the layered hexagonal structure, in meV per formula unit": {"r²SCAN+rVV10": -129.3, "r²SCAN": -127.0, "PBEsol": -125.1, "LDA": -130.2, "HSE06": -127.0, "methods_agree_on_the_sign": "yes"}, "the barrier on the lowest free path found, in meV per formula unit": {"r²SCAN+rVV10": -11.5, "r²SCAN": -10.2, "PBEsol": -12.4, "LDA": -13.5, "HSE06": -10.8, "methods_agree_on_the_sign": "yes"}, "the polarisation that reverses by the layered hexagonal structure, in μC/cm²": {"r²SCAN+rVV10": -11.0, "r²SCAN": -10.8, "PBEsol": -11.8, "LDA": -12.1, "methods_agree_on_the_sign": "yes"}}, "r²SCAN+rVV10_structure_at_the_top_by_the_layered_hexagonal_structure": {"cell_A": [[9.713, 0.0, 0.0], [0.0, 11.216, 0.0], [0.0, 0.0, 8.772]], "fractional_positions": {"Al": "0.0025 0.9994 0.9723; 0.1660 0.2447 0.9727; 0.0006 0.1625 0.2221; 0.1653 0.4104 0.2109; 0.9954 0.9994 0.4748; 0.1606 0.2458 0.4741; 0.9998 0.1645 0.7250; 0.1613 0.4091 0.7361; 0.0029 0.5030 0.9621; 0.1640 0.7573 0.9526; 0.0038 0.6720 0.2225; 0.1654 0.9247 0.2314; 0.9987 0.5021 0.4864; 0.1615 0.7559 0.4931; 0.9999 0.6676 0.7249; 0.1648 0.9237 0.7156; 0.3303 0.0017 0.9719; 0.4986 0.2457 0.9642; 0.3321 0.1684 0.2291; 0.4983 0.4038 0.2139; 0.5057 0.2434 0.4823; 0.3314 0.1654 0.7173; 0.3335 0.4955 0.9630; 0.4980 0.7554 0.9482; 0.4980 0.9295 0.2237; 0.5021 0.7576 0.4988; 0.5007 0.9252 0.7235; 0.8340 0.2475 0.9606; 0.6650 0.1615 0.2145; 0.6708 0.9987 0.4750; 0.8319 0.2449 0.4872; 0.6671 0.1617 0.7322; 0.8369 0.4155 0.7254; 0.6652 0.4994 0.9521; 0.8389 0.7513 0.9610; 0.8363 0.9215 0.2151; 0.6697 0.4993 0.4970; 0.8376 0.7541 0.4872; 0.6711 0.6703 0.7247; 0.8345 0.9195 0.7320", "Mg": "0.3335 0.0030 0.4743; 0.5044 0.4083 0.7332; 0.3311 0.6686 0.7272; 0.6666 0.9981 0.9728", "Zr": "0.3269 0.6698 0.2175; 0.3331 0.4905 0.4882; 0.8367 0.4128 0.2237; 0.6670 0.6726 0.2239", "N": "0.9999 0.0022 0.2225; 0.1616 0.2480 0.2204; 0.9967 0.1647 0.4755; 0.1491 0.4086 0.4722; 0.9980 0.0023 0.7242; 0.1631 0.2469 0.7259; 0.9983 0.1661 0.9713; 0.1638 0.4136 0.9733; 0.0142 0.5092 0.2217; 0.1556 0.7620 0.2221; 0.0000 0.6655 0.4779; 0.1557 0.9160 0.4742; 0.0010 0.5001 0.7265; 0.1560 0.7582 0.7234; 0.0022 0.6664 0.9690; 0.1658 0.9191 0.9726; 0.3301 0.0048 0.2186; 0.5011 0.2428 0.2219; 0.3313 0.1817 0.4724; 0.5169 0.4085 0.4682; 0.3307 0.0016 0.7277; 0.5009 0.2355 0.7241; 0.3314 0.1684 0.9739; 0.5013 0.4152 0.9764; 0.3327 0.4850 0.2174; 0.4969 0.7672 0.2230; 0.3329 0.6753 0.4739; 0.5092 0.9162 0.4756; 0.3233 0.4910 0.7263; 0.5101 0.7559 0.7236; 0.3316 0.6653 0.9700; 0.4891 0.9145 0.9710; 0.6694 0.9987 0.2279; 0.8339 0.2373 0.2236; 0.6705 0.1643 0.4740; 0.8351 0.4158 0.4802; 0.6711 0.9993 0.7190; 0.8340 0.2504 0.7239; 0.6686 0.1754 0.9724; 0.8360 0.4175 0.9686; 0.6542 0.4939 0.2225; 0.8463 0.7566 0.2244; 0.6685 0.6663 0.4799; 0.8348 0.9153 0.4739; 0.6778 0.5052 0.7262; 0.8358 0.7513 0.7234; 0.6676 0.6679 0.9679; 0.8444 0.9115 0.9728"}}, "run_times": ["one route's r²SCAN+rVV10 relaxations and elastic bands in our DFT code, with starts and steps from PET-MAD (96 atoms): 466 s on 8 vCPUs (AMD EPYC 9755).", "a search for paths with PET-MAD, and its r²SCAN+rVV10 saddles in our DFT code, 2 runs (96 atoms): 2,960 to 6,822 s each on 16 vCPUs (AMD EPYC 9755).", "r²SCAN+rVV10 single points in our DFT code, with a search for lower electronic states and Bader charges (96 atoms): 410 s on 8 vCPUs (AMD EPYC 9755).", "the phases, bands and saddle relaxed again in r²SCAN, in our DFT code, with steps from PET-MAD (96 atoms): 283 s on 8 vCPUs (AMD EPYC 9755).", "r²SCAN single points in our DFT code, with a search for lower electronic states (96 atoms): 220 s on 8 vCPUs (AMD EPYC 9755).", "the phases, bands and saddle relaxed again in PBEsol, in our DFT code, with steps from PET-MAD (96 atoms): 487 s on 8 vCPUs (AMD EPYC 9755).", "PBEsol single points in our DFT code, with a search for lower electronic states (96 atoms): 57 s on 8 vCPUs (AMD EPYC 9755).", "the phases, bands and saddle relaxed again in LDA, in our DFT code, with steps from PET-MAD (96 atoms): 368 s on 8 vCPUs (AMD EPYC 9755).", "LDA single points in our DFT code, with a search for lower electronic states (96 atoms): 40 s on 8 vCPUs (AMD EPYC 9755).", "HSE06 single points in our DFT code, with a search for lower electronic states (96 atoms): 25 s on one H100.", "r²SCAN+rVV10 single points in our DFT code, with a search for lower electronic states and Berry phases (96 atoms): 523 s on 8 vCPUs (AMD EPYC 9755).", "r²SCAN single points in our DFT code, with a search for lower electronic states and Berry phases (96 atoms): 333 s on 8 vCPUs (AMD EPYC 9755).", "PBEsol single points in our DFT code, with a search for lower electronic states and Berry phases (96 atoms): 97 s on 8 vCPUs (AMD EPYC 9755).", "LDA single points in our DFT code, with a search for lower electronic states and Berry phases (96 atoms): 128 s on 8 vCPUs (Intel Xeon 6975P-C)."]}